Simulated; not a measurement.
{"material": "amorphous SiO₂/largely crystalline HfO₂ with an oxide layer of 50% Al and 50% Hg", "family": "dipole layers between amorphous silica and largely crystalline hafnia", "design": {"dopant": "Hg", "codopant": "Al", "share": 50}, "added_cations_1e14_per_cm2": {"Al": 3.63, "Hg": 3.63}, "method": "Learned potentials made this structure. NEP89 quenched the two films, and PET-MAD relaxed them, and then, with every mass set to 25 u, melted the middle of the stack at 5000 K, held it at 3200 K for 4.5 ps, cooled it to 1400 K in 9 ps and then to 100 K, and relaxed it. r²SCAN at 500 eV (PAW, Γ point, dipole correction) then relaxed it for up to 12 steps, towards 0.12 eV/Å. Atoms tagged 0 stayed where the potentials put them, and those tagged 2 moved as one body. The undoped stacks' and crystalline oxides' values were calculated beforehand in the DFT code, with the same PAW files. A threshold shift is the vacuum step of a blank, which is the same stack with a layer of HfO₂, less this stack's.", "check_against_measurements": "This method missed its check: for six elements, differences between mean shifts were 0.32 V off, where 0.25 was allowed and predicting no change gives 0.44. That supports a large change's direction, and not its size. The other quantities are unchecked. Measured with Al alone, in other stacks: +40 mV for each 10¹⁴/cm² (Suarez-Segovia et al., IEEE Electron Device Letters), and +0.12 V for 0.56 nm of its oxide (Zheng et al., IEEE Transactions on Electron Devices, 2022). No measured shift was compared for Hg.", "limits": "There is no silicon channel, gate metal or fixed charge, and the layer was put at the interface by hand. The potentials have no explicit long-range electrostatics. PET-MAD's energies favour large dipoles more than r²SCAN's do, so it probably exaggerates differences between layers. The slab's free faces can set its gap. The melt's height is fixed by an assumed volume for each oxide, which the added thickness mostly repeats.", "note": "This is one small glass. Its step scatters from glass to glass by 0.6 to 1.2 V, depending on the layer, so only the mean of many is a prediction. A state's shares are as the DFT code divides it among the atoms, and another division would give other shares.", "zero_of_the_shifts": "The blank only adds HfO₂ to HfO₂, which should shift nothing, yet its vacuum step lies 0.26 ± 0.05 V from that of the stack with no layer, for an unknown cause. So the zero of these shifts is unsure by about that much, and those from the blank were mostly more negative than the measured ones.", "threshold_shift_of_all_cells_V": {"mean": -0.323, "standard_error": 0.075, "cells": 103, "mean_from_the_stack_with_no_layer": -0.052}, "r2SCAN": {"vacuum_step_hafnia_less_silica_eV": -1.77, "slab_gap_eV": 2.918, "highest_filled_state_shares": {"Si": 0.03, "O": 0.88, "Hf": 0.0, "Hg": 0.09, "Al": 0.0}, "lowest_empty_state_shares": {"Si": 0.05, "O": 0.51, "Hf": 0.0, "Hg": 0.44, "Al": 0.01}, "threshold_shift_V": -0.372, "largest_force_left_eV_per_angstrom": 0.093, "dopants": {"Al": {"effective_coordination_number": 4.07, "oxygen_bond_angstrom": 1.778, "share_of_its_oxygens_on_Si": 0.4, "share_of_its_oxygens_on_Hf": 0.47}, "Hg": {"effective_coordination_number": 2.14, "oxygen_bond_angstrom": 2.039, "share_of_its_oxygens_on_Si": 0.78, "share_of_its_oxygens_on_Hf": 0.22}}, "Si_O_Si_bridges": 41, "oxygens_on_one_Si": 14, "O_O_bonds": 0}, "structure_from_the_learned_potentials": {"cell_angstrom": [10.5, 10.5, 29.0], "elements": "Si Si O O O Si O Si Si O O Si O O Si O O O O O O Si O O Si Si Si Si O O O Si O O O O Si O Si O O O O O Si O O O Si O O Si O Si O O Si O O O Si O Si O O O O O Si O Si O Hf O Hf O O O O O O O O O Hf Hf Hf Hf O O O O O O O Hf Hf Hf O O O O O Hf Hf O O O O Hf O Hf O O O Hf O Hf Hf O Hf O O Hf O O O O Hf Hf Hf O Hf O O O O O Hf O Hf O O O Hg Al Al Hg O O Al O O Hg O O O O Al O O Hg", "tags": "110100111011100001001011010000100110001000000011011111000101111100111011111111111121212121222112112221222221222212122122121212212121112121111222111111111111111111", "positions_angstrom": [[8.299, 6.452, 12.287], [5.715, 7.536, 9.552], [6.332, 1.3, 5.265], [4.068, 3.116, 10.862], [5.314, 8.679, 8.473], [4.929, 1.329, 6.119], [4.466, 2.596, 13.537], [7.083, 1.28, 11.863], [10.41, 4.452, 12.6], [9.841, 3.925, 6.992], [7.867, 0.028, 11.163], [9.299, 0.798, 16.379], [7.649, 5.367, 11.259], [1.359, 10.039, 5.512], [8.41, 9.022, 7.459], [3.289, 8.158, 5.692], [5.456, 6.79, 6.489], [6.37, 8.334, 10.782], [3.045, 9.826, 7.705], [9.927, 9.384, 7.03], [4.535, 6.608, 10.064], [8.284, 3.799, 7.454], [4.019, 10.331, 10.001], [7.714, 3.16, 18.257], [10.483, 0.13, 6.157], [9.916, 8.775, 14.974], [7.74, 1.018, 6.04], [6.879, 6.454, 7.183], [4.402, 2.863, 6.199], [0.426, 1.409, 7.027], [9.693, 3.752, 11.319], [3.821, 6.833, 6.471], [3.861, 0.31, 5.429], [5.508, 1.05, 11.784], [7.431, 6.599, 13.631], [8.003, 7.577, 6.854], [0.567, 2.962, 7.419], [3.082, 6.84, 7.95], [8.224, 3.942, 10.653], [7.867, 2.301, 7.026], [8.279, 9.181, 9.052], [9.19, 0.723, 5.286], [6.716, 6.516, 8.802], [3.444, 5.372, 5.845], [4.472, 10.071, 8.478], [1.948, 3.514, 6.844], [7.772, 0.648, 15.872], [2.864, 1.124, 11.957], [2.856, 9.693, 6.075], [1.812, 6.94, 12.494], [7.366, 2.685, 11.157], [3.469, 5.821, 9.148], [3.229, 9.141, 12.351], [7.419, 0.004, 14.409], [8.104, 3.951, 9.046], [0.556, 2.949, 9.037], [3.469, 4.04, 6.794], [0.823, 8.76, 14.207], [7.447, 10.14, 6.821], [5.962, 9.872, 14.364], [4.232, 2.026, 12.028], [1.457, 9.867, 10.472], [2.504, 5.607, 11.912], [1.522, 4.378, 12.369], [3.98, 4.497, 8.3], [5.157, 0.792, 7.653], [2.324, 5.56, 10.257], [7.586, 1.252, 13.388], [2.882, 10.165, 11.193], [7.414, 4.981, 6.758], [7.807, 9.046, 10.595], [8.691, 7.92, 11.467], [7.74, 6.791, 19.543], [6.282, 0.336, 18.829], [5.763, 8.982, 18.174], [4.197, 9.621, 16.82], [7.448, 5.996, 17.686], [3.991, 5.466, 12.45], [5.978, 2.545, 20.112], [10.122, 3.836, 14.012], [5.965, 7.928, 19.995], [9.438, 0.084, 20.13], [2.466, 9.557, 23.726], [9.974, 9.756, 16.353], [2.464, 2.873, 22.201], [2.553, 3.604, 18.126], [5.964, 8.122, 22.206], [9.753, 9.32, 18.573], [4.214, 6.719, 21.72], [7.865, 8.538, 18.322], [9.466, 9.553, 23.731], [7.714, 9.241, 21.913], [2.464, 1.497, 23.673], [2.237, 5.228, 19.443], [4.185, 7.51, 18.127], [4.216, 0.208, 23.298], [2.673, 8.949, 18.21], [7.771, 1.517, 19.57], [2.465, 6.748, 23.676], [0.714, 9.24, 21.91], [0.717, 6.72, 21.719], [9.186, 0.918, 17.995], [0.714, 3.991, 21.908], [5.964, 2.874, 22.201], [7.716, 0.206, 23.299], [2.462, 4.306, 23.727], [7.713, 6.721, 21.72], [4.021, 2.272, 17.835], [4.213, 1.47, 21.717], [7.715, 5.457, 23.299], [0.717, 1.469, 21.715], [9.465, 2.873, 22.2], [0.56, 3.073, 18.35], [5.966, 4.302, 23.73], [3.938, 9.949, 19.337], [4.214, 5.457, 23.301], [7.716, 1.469, 21.716], [7.567, 6.608, 15.714], [0.715, 5.456, 23.298], [9.465, 6.744, 23.673], [0.507, 1.479, 19.627], [4.215, 3.991, 21.912], [2.475, 7.785, 20.054], [9.465, 8.123, 22.204], [1.206, 10.39, 18.592], [4.218, 9.243, 21.909], [9.465, 1.493, 23.669], [4.216, 4.833, 18.027], [2.466, 8.124, 22.203], [4.432, 1.354, 19.529], [0.716, 0.208, 23.297], [6.078, 5.401, 19.652], [4.157, 6.251, 19.608], [9.547, 7.87, 20.099], [5.964, 9.551, 23.735], [6.247, 8.017, 16.235], [9.465, 4.304, 23.728], [2.494, 2.347, 19.948], [6.197, 4.429, 17.824], [6.213, 4.941, 15.781], [0.705, 6.548, 19.633], [5.966, 1.491, 23.668], [7.715, 3.991, 21.911], [5.962, 6.742, 23.676], [3.016, 3.074, 14.763], [2.433, 8.205, 13.578], [4.897, 8.875, 15.337], [2.281, 2.824, 9.967], [9.494, 5.438, 19.364], [9.496, 4.492, 16.701], [10.481, 3.549, 15.666], [3.658, 7.849, 14.73], [9.826, 5.995, 12.58], [5.029, 5.278, 14.127], [10.28, 1.812, 15.72], [0.777, 7.868, 18.104], [1.764, 3.751, 16.163], [8.686, 9.464, 14.117], [9.413, 3.936, 18.368], [9.378, 7.379, 15.567], [9.4, 2.754, 20.106], [0.365, 8.396, 11.363]]}, "structure_after_r2SCAN": {"cell_angstrom": [10.5, 10.5, 29.0], "elements": "Si Si O O O Si O Si Si O O Si O O Si O O O O O O Si O O Si Si Si Si O O O Si O O O O Si O Si O O O O O Si O O O Si O O Si O Si O O Si O O O Si O Si O O O O O Si O Si O Hf O Hf O O O O O O O O O Hf Hf Hf Hf O O O O O O O Hf Hf Hf O O O O O Hf Hf O O O O Hf O Hf O O O Hf O Hf Hf O Hf O O Hf O O O O Hf Hf Hf O Hf O O O O O Hf O Hf O O O Hg Al Al Hg O O Al O O Hg O O O O Al O O Hg", "tags": "110100111011100001001011010000100110001000000011011111000101111100111011111111111121212121222112112221222221222212122122121212212121112121111222111111111111111111", "positions_angstrom": [[8.416, 6.467, 12.281], [5.736, 7.548, 9.555], [6.332, 1.3, 5.265], [4.11, 3.094, 10.809], [5.314, 8.679, 8.473], [4.929, 1.329, 6.119], [4.641, 2.652, 13.491], [7.208, 1.284, 11.885], [10.523, 4.484, 12.612], [9.841, 3.925, 6.992], [7.954, 0.006, 11.194], [9.563, 0.807, 16.39], [7.755, 5.382, 11.268], [1.359, 10.039, 5.512], [8.41, 9.022, 7.459], [3.289, 8.158, 5.692], [5.456, 6.79, 6.489], [6.415, 8.327, 10.788], [3.045, 9.826, 7.705], [9.927, 9.384, 7.03], [4.551, 6.626, 10.064], [8.284, 3.799, 7.454], [4.076, 10.377, 10.002], [8.003, 3.143, 18.287], [10.483, 0.13, 6.157], [10.162, 8.795, 14.98], [7.74, 1.018, 6.04], [6.879, 6.454, 7.183], [4.402, 2.863, 6.199], [0.426, 1.409, 7.027], [9.802, 3.801, 11.321], [3.821, 6.833, 6.471], [3.861, 0.31, 5.429], [5.63, 1.074, 11.778], [7.58, 6.627, 13.645], [8.003, 7.577, 6.854], [0.567, 2.962, 7.419], [3.082, 6.84, 7.95], [8.324, 3.958, 10.651], [7.867, 2.301, 7.026], [8.279, 9.181, 9.052], [9.19, 0.723, 5.286], [6.716, 6.516, 8.802], [3.444, 5.372, 5.845], [4.472, 10.071, 8.478], [1.948, 3.514, 6.844], [8.036, 0.667, 15.88], [2.989, 1.136, 12.019], [2.856, 9.693, 6.075], [1.979, 6.968, 12.521], [7.506, 2.686, 11.183], [3.49, 5.827, 9.149], [3.422, 9.151, 12.361], [7.661, 0.018, 14.424], [8.104, 3.951, 9.046], [0.556, 2.949, 9.037], [3.469, 4.04, 6.794], [1.079, 8.79, 14.239], [7.447, 10.14, 6.821], [6.216, 9.854, 14.398], [4.349, 2.048, 12.003], [1.563, 9.893, 10.564], [2.626, 5.616, 11.942], [1.635, 4.398, 12.413], [3.98, 4.497, 8.3], [5.157, 0.792, 7.653], [2.383, 5.543, 10.289], [7.75, 1.271, 13.399], [3.006, 10.19, 11.243], [7.414, 4.981, 6.758], [7.848, 9.038, 10.598], [8.765, 7.927, 11.455], [8.046, 6.765, 19.553], [6.56, 0.33, 18.821], [6.044, 8.964, 18.213], [4.454, 9.561, 16.849], [7.736, 6.002, 17.687], [4.108, 5.429, 12.491], [6.263, 2.508, 20.127], [10.236, 3.889, 14.04], [6.27, 7.9, 20.02], [9.731, 0.067, 20.137], [2.767, 9.51, 23.747], [10.226, 9.76, 16.364], [2.765, 2.826, 22.222], [2.826, 3.566, 18.112], [6.264, 8.074, 22.227], [10.048, 9.3, 18.58], [4.515, 6.671, 21.741], [8.159, 8.519, 18.347], [9.766, 9.506, 23.752], [8.015, 9.193, 21.935], [2.764, 1.449, 23.694], [2.522, 5.202, 19.428], [4.482, 7.455, 18.164], [4.517, 0.16, 23.319], [2.965, 8.913, 18.247], [8.057, 1.488, 19.587], [2.766, 6.7, 23.697], [1.015, 9.193, 21.932], [1.018, 6.672, 21.74], [9.468, 0.911, 18.007], [1.015, 3.943, 21.929], [6.265, 2.826, 22.222], [8.016, 0.159, 23.32], [2.763, 4.258, 23.748], [8.014, 6.673, 21.741], [4.216, 2.17, 17.833], [4.514, 1.422, 21.738], [8.016, 5.409, 23.32], [1.018, 1.421, 21.736], [9.766, 2.825, 22.221], [0.848, 3.029, 18.37], [6.267, 4.254, 23.751], [4.256, 9.902, 19.367], [4.515, 5.41, 23.322], [8.017, 1.421, 21.737], [7.81, 6.617, 15.721], [1.016, 5.409, 23.319], [9.766, 6.696, 23.694], [0.808, 1.448, 19.654], [4.516, 3.944, 21.934], [2.764, 7.749, 20.08], [9.766, 8.075, 22.226], [1.505, 10.357, 18.636], [4.519, 9.196, 21.93], [9.766, 1.445, 23.69], [4.531, 4.746, 18.068], [2.767, 8.076, 22.224], [4.713, 1.32, 19.539], [1.016, 0.16, 23.318], [6.393, 5.377, 19.654], [4.457, 6.192, 19.628], [9.856, 7.854, 20.117], [6.265, 9.504, 23.756], [6.509, 8.021, 16.263], [9.766, 4.256, 23.749], [2.792, 2.334, 19.985], [6.514, 4.423, 17.815], [6.457, 4.971, 15.766], [1.0, 6.523, 19.651], [6.267, 1.444, 23.689], [8.016, 3.944, 21.932], [6.263, 6.695, 23.697], [3.211, 3.129, 14.734], [2.666, 8.197, 13.592], [5.149, 8.846, 15.357], [2.296, 2.822, 9.959], [9.788, 5.411, 19.394], [9.756, 4.476, 16.759], [10.704, 3.567, 15.67], [3.922, 7.822, 14.718], [9.952, 6.034, 12.568], [5.216, 5.334, 14.147], [10.542, 1.823, 15.718], [1.072, 7.844, 18.119], [1.994, 3.79, 16.165], [8.951, 9.51, 14.116], [9.708, 3.894, 18.418], [9.62, 7.389, 15.542], [9.687, 2.73, 20.12], [0.423, 8.484, 11.466]]}, "run_times": ["melt and quench of 2 cells with the learned potential PET-MAD, 64 runs (162 atoms): 2,296 to 6,358 s each on 4 vCPUs (AMD EPYC, Intel Xeon).", "r²SCAN relaxation, 126 runs (162 atoms): 115 to 1,462 s each on 16 vCPUs (AMD EPYC, Intel Xeon).", "HSE06 single point, 4 runs (162 atoms): 617 to 666 s each on 16 vCPUs (AMD EPYC)."]}